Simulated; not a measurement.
{"formula": "Pt3Te4", "space_group": "R-3m", "property": "band gap", "method": {"name": "HSE06, without phonons or spin–orbit coupling, but for the values that name the coupling", "program": "dft", "known_error": "In our tests HSE06 closed several narrow gaps, of up to 0.3 eV, and an optical one of 0.75 eV. A zero can also be false where the real crystal has a lower symmetry."}, "notes": ["The calculation keeps the crystal's symmetry, so it could miss a gap that needs orbitals or charges to order, or atoms to pair."], "structure": {"cell": {"a": 3.996, "c": 35.966}, "sites": [["Pt", "3a", 0, 0, 0], ["Pt", "6c", 0, 0, 0.1464], ["Te", "6c", 0, 0, 0.2949], ["Te", "6c", 0, 0, 0.4459]], "relaxed_in": "r²SCAN+rVV10", "starting_structure": "a measured one from the Crystallography Open Database"}, "values": {"band_gap_eV": 0.0, "band_gap_with_spin_orbit_eV": 0.0}, "measured": ["Measured: band gap 0 eV (trigonal layered mitrofanovite, metallic, no gap)."], "ground_state": {"method": "r²SCAN+rVV10", "program": "dft", "energy_above_hull_meV_per_atom": 0, "band_gap_eV": 0.0, "band_gap_with_spin_orbit_eV": 0.0, "magnetic_order": "none"}, "notes_on_the_results": {"notes": ["When HSE06 is made self-consistent with spin–orbit coupling, there is still no gap."]}, "run_times": {"this_property": ["HSE06 single point with band energies (7 atoms, 100 k-points, bands at 9 k-points): 34 min on 16 vCPUs (AMD EPYC).", "HSE06 single point (7 atoms, 100 k-points): 21 min on 16 vCPUs (Intel Xeon).", "r²SCAN+SOC single point with band energies (7 atoms, 169 k-points, with a search for the band edges): 9.1 min on 16 vCPUs (Intel Xeon).", "HSE06+SOC single point with band energies (7 atoms, 100 k-points, bands at 4 k-points): 70 min on 32 vCPUs (AMD EPYC).", "r²SCAN single point, 2 runs (7 atoms): 3 s (64 k-points) and 10 s (675 k-points) on 4 vCPUs (AMD EPYC).", "r²SCAN single point with band energies (7 atoms, 338 k-points, bands at 140 k-points): 22 s on 4 vCPUs (AMD EPYC).", "Together these used 54 vCPU-hours."]}}